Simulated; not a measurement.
{"formula": "ScVO4", "space_group": "I4_1/a", "property": "electric field gradients and quadrupole couplings", "method": {"name": "r²SCAN", "program": "dft", "known_error": "In our tests on 74 crystals, 83 quadrupole couplings of various elements lay typically 10% from the measured ones, and within 25% four times in five, though small ones can be far off."}, "notes": ["The gradients are for atoms at rest. Vzz is the tensor's principal value of largest size. A coupling is the size of eQVzz/h, for the isotope's tabulated quadrupole moment Q (Stone, IAEA, INDC(NDS)-0833, 2021).", "The remaining notes are on the crystal's structure and ground state.", "In our tests on thirteen oxides of pentavalent V, the gap in r²SCAN was from 13% narrower than the measured one to 30% wider, and more often wider."], "values": {"sites": {"Sc": {"Vzz_1e21_V_per_m2": -0.62, "asymmetry": 0.0, "isotope": "45Sc", "quadrupole_coupling_size_MHz": 3.29, "highest_NQR_line_MHz": 0.705}, "V": {"Vzz_1e21_V_per_m2": 6.65, "asymmetry": 0.0, "Vzz_axis": "along c", "isotope": "51V", "quadrupole_coupling_size_MHz": 8.36, "highest_NQR_line_MHz": 1.79}, "O": {"Vzz_1e21_V_per_m2": 3.18, "asymmetry": 0.73, "isotope": "17O", "quadrupole_coupling_size_MHz": 1.97, "highest_NQR_line_MHz": 0.545}}}, "structure": {"origin_choice": 2, "cell": {"a": 4.851, "c": 10.619}, "sites": [["Sc", "4a", 0, 0.25, 0.125], ["V", "4b", 0, 0.25, 0.625], ["O", "16f", 0.1618, 0.0111, 0.2928]], "relaxed_in": "r²SCAN", "starting_structure": "a guess, made by putting other elements into a known structure and scaling its cell"}, "ground_state": {"method": "r²SCAN", "program": "dft", "energy_above_hull_meV_per_atom": 24, "magnetic_order": "none"}, "notes_on_the_results": {"notes": ["By Löwdin's projections, V's d orbitals hold 3.21 electrons, and dxy + dx²−y² − (dxz + dyz)/2 − dz² is +0.11, with z along the axis of Vzz. These counts move charge from anions to cations, so they compare only between sites with like neighbours, and to about 0.03 electron. A positive imbalance makes Vzz more positive, but uneven p orbitals, which aren't counted, often outweigh it.", "The remaining notes are on the crystal's structure and ground state.", "The crystal's relaxation began in space group C2/c with 12 atoms in the primitive cell, and ended within 0.03 Å of the higher symmetry of space group I4_1/a.", "The crystal lies 24 meV per atom above another structure of this formula, a measured one (COD 4501809) in space group I4_1/amd."]}, "run_times": {"this_property": ["r²SCAN single point with electric field gradients (12 atoms, 288 k-points): 9 s on 4 vCPUs (AMD EPYC).", "r²SCAN single point (12 atoms, 288 k-points): 10 s on 4 vCPUs (AMD EPYC).", "Together these used 76 vCPU-seconds."]}}